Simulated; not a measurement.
{"formula": "KGa2PaBr8", "space_group": "P2/m", "property": "spin–orbit splittings at the band edges", "method": {"name": "r²SCAN with spin–orbit coupling", "program": "dft", "known_error": "In our tests on 11 semiconductors with no atom heavier than tellurium, r²SCAN's split-off energies were typically 5% under the measured ones (in Carrier and Wei, arXiv:cond-mat/0403409), while its gaps are usually too narrow, and its spin splittings have had only one test against measurement (Sakano et al., arXiv:1205.3005)."}, "notes": ["The bands, and so the gap, were made self-consistent with spin–orbit coupling, with no atom moved.", "The crystal has an inversion, which with time reversal keeps every level twofold, so no band's spins are split.", "Coordinates of k are in the reciprocal axes of the conventional cell.", "The remaining notes are on the crystal's structure and ground state.", "Few compounds of Pa have been made, so a missing competing phase is likelier than usual.", "Where empty 5f levels set the gap, that in r²SCAN+rVV10 can be far narrower than a hybrid functional's, and we haven't tested it against measurement.", "With spin–orbit coupling a gap in r²SCAN+rVV10 is usually too narrow, so it needn't be nearer the real one than the gap without."], "values": {"r²SCAN_gap_without_the_coupling_eV": 0.73, "r²SCAN_gap_with_the_coupling_eV": 0.6, "valence_top_at": "zone-boundary point k = (0.5, 0, 0)", "conduction_bottom_at": "zone-boundary point k = (0, 0.5, 0.5)", "valence_spin_splitting_meV": 0, "valence_spin_splitting_coefficient_α_eV_Å": 0, "conduction_spin_splitting_meV": 0, "conduction_spin_splitting_coefficient_α_eV_Å": 0}, "structure": {"cell": {"a": 6.871, "b": 9.08, "c": 7.078, "beta": 91.12}, "sites": [["K", "1a", 0, 0, 0], ["Ga", "2l", 0.5, 0.2213, 0.5], ["Pa", "1b", 0, 0.5, 0], ["Br", "2m", 0.2594, 0, 0.3761], ["Br", "2n", 0.2051, 0.5, 0.3265], ["Br", "4o", 0.2438, 0.2882, 0.8657]], "relaxed_in": "r²SCAN+rVV10", "starting_structure": "a calculated one from the Alexandria database"}, "ground_state": {"method": "r²SCAN+rVV10", "program": "dft", "energy_above_hull_meV_per_atom": 120, "magnetic_order": "none"}, "notes_on_the_results": {"notes": ["Without the coupling, the conduction edge at the zone-boundary point k = (0.5, 0, −0.5) has three levels within 283 meV. With it, the second pair of levels there lies 293 meV higher than the first, and the third 382 meV higher. The closest fit to one threefold level has a split-off energy of 223 meV. That doesn't count as a value, since they may be unrelated f levels of Pa.", "Without the coupling, the valence edge isn't a threefold level that lies clear of the other bands, so it gets no split-off energy."]}, "run_times": {"this_property": ["r²SCAN single point, 2 runs (12 atoms): 15 s (24 k-points) and 30 s (96 k-points) on 4 vCPUs (Intel Xeon).", "r²SCAN single point with band energies, 2 runs (12 atoms, 60 k-points): 8 s (bands at 108 k-points) and 11 s (bands at 24 k-points) on 16 vCPUs (Intel Xeon).", "r²SCAN+SOC single point with band energies (12 atoms, 36 k-points, with a search for the band edges over many further k-points): 17 s on 16 vCPUs (Intel Xeon).", "Together these used 13 vCPU-minutes."]}}